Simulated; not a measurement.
{"formula": "Ag2GaAlTe4", "space_group": "I-4", "property": "surface energy and band edges", "of": {"face": "(1 1 0)", "terminations": ["Te, with AgAl at 0.09 Å beneath it as cut", "Te, with AgGa at 0.09 Å beneath it as cut"]}, "method": {"name": "r²SCAN+rVV10 on a slab, with HSE06 for the band edges that are marked so", "program": "dft", "known_error": "In our tests on ten faces, ionisation energies were on average 0.4 eV off in HSE06 and 0.8 in r²SCAN, and up to 1.1 and 1.7 too low (MgO), and seven faces' affinities 0.3 and 0.4 eV off on average, and up to 0.9 and 1.2; the surface energy is untested."}, "notes": ["The cut breaks 3.7 Ag–Te (2.77 to 2.78 Å), 1.9 Al–Te (2.62 Å) and 1.9 Ga–Te (2.63 Å) bonds per nm², for the two new faces together.", "The slab's two sides differ, so its energy and stress are their means, and any pair of numbers is in the order of the terminations.", "The slab is bare and stoichiometric. A learned potential (PET-OMat) chose its cut and starting positions, from which r²SCAN+rVV10 relaxed it, with its middle held. A reconstruction may have been missed.", "The remaining notes are on the crystal's structure and ground state.", "r²SCAN+rVV10 puts Cu's and Ag's filled d levels too high, so such a compound's gap is typically 0.6 to 1.1 eV too narrow, and can close.", "With spin–orbit coupling a gap in r²SCAN+rVV10 is usually too narrow, so it needn't be nearer the real one than the gap without."], "values": {"mean_surface_energy_J_per_m2": 0.42, "ionisation_energy_eV": [5.27, 5.23], "electron_affinity_eV": [4.08, 4.04], "ionisation_energy_hse06_eV": [5.54, 5.5], "electron_affinity_hse06_eV": [3.9, 3.86], "mean_tensile_surface_stress_averaged_over_directions_N_per_m": 0.7, "outer_atoms_move_out_from_slab_middle_A": [{"Te": 0.5}, {"Te": 0.47}]}, "structure": {"cell": {"a": 6.339, "c": 12.021}, "sites": [["Ag", "2a", 0, 0, 0], ["Ag", "2c", 0, 0.5, 0.25], ["Ga", "2b", 0, 0, 0.5], ["Al", "2d", 0, 0.5, 0.75], ["Te", "8g", 0.2305, 0.25, 0.6254]], "relaxed_in": "r²SCAN+rVV10", "starting_structure": "a calculated one from the Open Quantum Materials Database", "slab": {"atoms": 40, "thickness_A": 22.4, "surface_cell": {"a": 7.5, "b": 7.5, "gamma": 106.6}}}, "ground_state": {"method": "r²SCAN+rVV10", "program": "dft", "energy_above_hull_meV_per_atom": 1, "magnetic_order": "none"}, "notes_on_the_results": {"notes": ["The values leave out spin–orbit coupling, which takes the crystal's gap from 1.19 to 1.02 eV, and can move both band edges."]}, "run_times": {"this_property": ["The learned potential PET-OMat, first guess at the structure, which DFT may not use (8 atoms): 8 s on 4 vCPUs (Intel Xeon).", "The learned potential PET-OMat, screening and relaxations of candidate slabs, 3 runs (at most 128 atoms): from 70 s (1 face) to 5.8 min (14 faces) on 16 vCPUs, summing to 8.5 min.", "r²SCAN+rVV10 single point, 19 runs: from 21 s (24 atoms, 9 k-points, cell with vacuum) to 3.1 min (64 atoms, 49 k-points, cell with vacuum) on 16 vCPUs (AMD EPYC), summing to 17 min.", "r²SCAN+rVV10 single point, 7 runs: from 10 s (8 atoms, 4×4×4 k-mesh) to 30 s (16 atoms, 36 k-points) on 4 vCPUs (AMD EPYC), summing to 2.2 min.", "r²SCAN+rVV10 relaxation in a fixed cell, 8 runs (cell with vacuum): from 28 s (24 atoms, 9 k-points, 4 steps) to 3.6 min (64 atoms, 9 k-points, 9 steps) on 16 vCPUs (AMD EPYC), summing to 8.7 min.", "r²SCAN+rVV10 single point with band energies, 4 runs (bands at 20 k-points, cell with vacuum): from 53 s (32 atoms, 12 k-points) to 4.3 min (64 atoms, 16 k-points) on 16 vCPUs (AMD EPYC), summing to 7.7 min.", "r²SCAN+rVV10 single point with band energies, 2 runs (8 atoms, bands at 1 k-point): 9 s (32 k-points) and 10 s (75 k-points) on 4 vCPUs (AMD EPYC).", "HSE06 single point with band energies (8 atoms, 75 k-points, bands at 4 k-points): 31 s on 16 vCPUs (AMD EPYC).", "HSE06 single point, 3 runs (24 atoms, 4 k-points, cell with vacuum): 6.2 to 13 min each on 16 vCPUs (AMD EPYC), summing to 29 min.", "HSE06 single point (48 atoms, 4 k-points, cell with vacuum): 39 min on 32 vCPUs (AMD EPYC).", "Together these used 40 vCPU-hours.", "These runs were for 5 cuts of its faces together."]}}